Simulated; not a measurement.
{"formula": "Fe2Ir9Cu", "space_group": "P4/mmm", "property": "magnetocrystalline anisotropy and orbital moments", "method": {"name": "r²SCAN with spin–orbit coupling, in the projected form, by second variation, summed by tetrahedra", "program": "dft", "known_error": "On 20 ferromagnetic metals in our tests, given their measured structures and orders, it had the measured easy direction for 16 and the anisotropy constant within a factor of two for 10, but another order can reverse its sign. r²SCAN has no unique form for spins that can tilt. On 60 random magnets with small cells, in the DFT code but with smearing, older PAW data and coarser k-meshes, the spin–orbit part in its multicollinear form, which we trust less, differed from the projected form's by a median of 21%, and had the other sign for 6. In the projected form, second variation came within 10% of self-consistent runs for 56 of the 58 of those that had both."}, "notes": ["With so heavy an element, second variation can be a third off a self-consistent result.", "The anisotropy is for 0 K, and includes the dipolar energy. We haven't tested the orbital moments against measurements.", "An element's sites are numbered as they come in the structure.", "The remaining notes are on the crystal's structure and ground state.", "r²SCAN puts the magnetic metals Cr, Fe and Co too low in energy beside many of their compounds, so one that has been made can seem unstable, most of all where that element is among its competing phases.", "r²SCAN can give a metal moments that are too large, or that the real one lacks, and can choose the wrong order."], "structure": {"cell": {"a": 3.803, "c": 11.416}, "sites": [["Fe", "2g", 0, 0, 0.3306], ["Ir", "1c", 0.5, 0.5, 0], ["Ir", "2e", 0, 0.5, 0.5], ["Ir", "2h", 0.5, 0.5, 0.3341], ["Ir", "4i", 0, 0.5, 0.1678], ["Cu", "1a", 0, 0, 0]], "relaxed_in": "r²SCAN", "starting_structure": "a calculated one from the Alexandria database"}, "values": {"anisotropy_constant_MJ_per_m3": 4.36, "anisotropy_energy_meV_per_magnetic_atom": 2.2, "easy_axis": "c", "hard_axis": "b", "direction_is_clear_of_the_k_point_error": true, "orbital_moments_μB": {"spins along c": {"Fe": 0.09, "Ir2": -0.01, "Ir4": -0.018, "Cu": -0.003}, "spins along a": {"Fe": 0.072, "Ir2": -0.027, "Ir4": -0.001, "Cu": 0.0}}}, "ground_state": {"method": "r²SCAN", "program": "dft", "energy_above_hull_meV_per_atom": 88, "magnetic_order": "antiferromagnetic"}, "notes_on_the_results": {"notes": ["In the calculated order, spins are opposed in half of the Fe–Fe pairs at 3.80 Å and in none at 3.87 Å. The real crystal's pattern can be another.", "Spin–orbit coupling is added to the collinear state by second variation. In r²SCAN the spin moments within atomic spheres are Fe ±3.21; Ir2 ±0.12 and 0.00; Ir4 ±0.10 and 0.00; Cu ±0.04 μB.", "The easiest direction is c. Spins along a cost 2.25 meV per magnetic atom more, and along b, the hardest, 7.24. The barrier between the first two is K = 4.36 MJ/m³, to within about 0.32 from the k-points and how they are summed. The order has less symmetry than the crystal, and this is for the domain whose spins are reversed by the shortest step along b and kept by that along a.", "In meV per magnetic atom, the energy along a less that along c is made of +1.93 from spin–orbit coupling in second variation with smearing, +0.33 from removing the smearing and −0.01 from the dipolar fields between the atoms (without a sample's shape). Half the change in each element's spin–orbit energy is Fe +0.17, Ir +1.41, Cu +0.04. That splits what two elements cause together equally between them, and would add up to the first part if second order were exact.", "Orbital moments are means over a site's atoms, projected on orthogonalised (Löwdin) atomic orbitals, in second variation, and positive where parallel to the atom's spin.", "The dipolar part is summed over the spin density of the run without spin–orbit coupling. It leaves out each atom's field on itself, taking an atom to be all the points that lie nearest to it.", "In its projected form, r²SCAN sees the spin density only along the direction that is being tested, so a tilt of the spins away from that direction has no exchange field.", "The finest k-mesh has 4,374 points. The directions' energies are summed on it by tetrahedra, which have no smearing but converge more slowly with the k-mesh. The density, the spin and orbital moments and the elements' shares have a Gaussian smearing of 0.1 eV. The PAW data and the cutoff, of 627 eV, are the defaults of the DFT code."]}, "run_times": {"this_property": ["r²SCAN single point (24 atoms, 162 k-points, spin-polarised): 68 s on 16 vCPUs (Intel Xeon).", "NumPy and SciPy, dipolar sum over the spin density: 14 s on 16 vCPUs (Intel Xeon).", "r²SCAN single point with force-theorem magnetic anisotropy, continued from the converged state, 2 runs (24 atoms, 162 k-points, spin-polarised): 11 min (1,296-point k-mesh for the non-self-consistent bands) and 26 min (4,374-point k-mesh for the non-self-consistent bands) on 16 vCPUs (Intel Xeon).", "Together these used 10 vCPU-hours."]}}